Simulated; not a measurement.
{"formula": "La2CuN", "space_group": "Cmcm", "property": "relaxed structure and formation energy", "method": {"name": "r²SCAN", "program": "dft", "known_error": "On compounds other than oxides and halides in our tests, it missed measured formation enthalpies by 0.06 eV per atom and volumes by 1.6% on average. Its competing phases and elements may have used any of our builds. Put on one zero, their energies agreed within 0.13 meV per atom in nine of ten, but about one magnetic run in fifty ended in another state."}, "notes": ["A learned potential took the relaxation's first steps, and DFT finished it. No distortion of lower symmetry was looked for, except any that an order of spins or orbitals brings, so the crystal may be unstable against one.", "The hull is built from a list of measured and predicted phases of these elements, in the same method. Most of those were relaxed by a learned potential and then loosely by DFT, which in a few left the potential's cell as it was.", "In our tests the cohesive energies of 22 transition metals missed by 0.4 eV per atom on average, and a compound carries its elements' errors in proportion.", "The states at the Fermi level are averaged over about 0.1 eV.", "A label such as La1 counts that element's sites, in the structure's order.", "The formation energy is relative to double hcp La, fcc Cu and N₂ molecules.", "Our list of phases has no other structure of this formula, so none was compared."], "values": {"formation_energy_eV_per_atom": -0.809, "energy_above_hull_meV_per_atom": 47, "cohesive_energy_eV_per_atom": 4.95, "band_gap_eV": 0.0, "states_at_fermi_level_per_eV_per_atom": 0.67, "unenhanced_sommerfeld_coefficient_mJ_per_K2_per_mol_of_atoms": 1.57, "density_g_per_cm3": 6.9, "volume_Å3_per_atom": 21.39, "magnetic_order": "none", "dimensions_of_bonding": 3, "is_polar": false, "nearest_neighbours_Å": {"Cu–Cu": 2.45, "La–N": 2.45}, "neighbours": {"La1": "1 N at 2.51 Å, 6 Cu (4 at 2.99 and 2 at 3.31 Å) and 8 La (4 at 3.75, 2 at 3.84 and 2 at 3.90 Å)", "La2": "5 N (1 at 2.45 and 4 at 2.74 Å), 12 La at 3.63 to 3.90 Å and 1 Cu at 3.78 Å", "Cu": "2 Cu at 2.45 Å (106° apart) and 6 La (4 at 2.99 and 2 at 3.31 Å)", "N": "6 La (1 at 2.45, 1 at 2.51 and 4 at 2.74 Å) [NLa₆ octahedron, uneven bonds]"}, "lowest_mixture_of_other_formulas": [{"formula": "La4N3", "space_group": "R-3m", "share_of_atoms": 0.5, "formation_energy_eV_per_atom": -1.336, "structure_is_from": "OQMD"}, {"formula": "LaCu2", "space_group": "P6/mmm", "share_of_atoms": 0.321, "formation_energy_eV_per_atom": -0.195, "structure_is_from": "the Materials Project"}, {"formula": "La3CuN", "space_group": "Pnma", "share_of_atoms": 0.179, "formation_energy_eV_per_atom": -0.701, "structure_is_by_analogy": true}], "energy_above_that_mixture_meV_per_atom": 47}, "structure": {"cell": {"a": 3.838, "b": 22.851, "c": 3.903}, "sites": [["La", "4c", 0, 0.0855, 0.25], ["La", "4c", 0, 0.3023, 0.25], ["Cu", "4c", 0, 0.4675, 0.25], ["N", "4c", 0, 0.1952, 0.25]], "relaxed_in": "r²SCAN", "before_relaxation": {"source": "a calculated one from the Alexandria database", "space_group": "Cmcm", "cell": {"a": 3.853, "b": 22.699, "c": 3.922}, "sites": [["La", "4c", 0, 0.087, 0.25], ["La", "4c", 0, 0.3026, 0.25], ["Cu", "4c", 0, 0.4671, 0.25], ["N", "4c", 0, 0.1953, 0.25]]}}, "notes_on_the_results": {"notes": ["Through its 1 N, La1 shares corners with 5 La (La–N–La 91 to 180°). Through its 5 N, La2 shares edges with 8 La, and corners with 9 La (La–N–La 91 to 180°). That count leaves out Cu.", "No lower state came from starting with parallel or opposed spins."]}, "run_times": {"relaxation_and_ground_state": ["The learned potential PET-MAD, first guess at the structure, which DFT may not use (8 atoms): 9 s on 4 vCPUs (Intel Xeon).", "r²SCAN single point, 11 runs (8 atoms): from 12 s (243 k-points, light settings) to 47 s (243 k-points, spin-polarised, light settings) on 4 vCPUs (AMD EPYC), summing to 4.9 min.", "r²SCAN single point, 3 runs (16 atoms, spin-polarised, light settings): from 21 s (100 k-points) to 25 s (120 k-points) on 16 vCPUs (AMD EPYC), summing to 69 s.", "r²SCAN relaxation (8 atoms, 240 k-points, 6 steps): 11 s on 16 vCPUs (AMD EPYC).", "r²SCAN single point with band energies (8 atoms, 280 k-points, bands at 270 k-points): 16 s on 16 vCPUs (AMD EPYC).", "Together these used 46 vCPU-minutes."]}}